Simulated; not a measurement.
{"formula": "K8SnSb4", "space_group": "Fd-3m", "property": "orbital make-up of the electronic states", "method": {"name": "r²SCAN+rVV10, with Löwdin's projections of the states", "program": "our DFT code", "known_error": "In our tests on 61 crystals, our DFT code and VASP agreed within 0.05 eV on a centre and 1 point on a share nine times in ten, but another choice of orbitals often changes a share by 10 to 60% of itself, and typically moves a centre by 0.1 eV, or by 0.3 for an early metal's d and 0.7 for a metal's p."}, "notes": ["Our DFT code projects the states on free atoms' orbitals, made orthogonal by Löwdin's method, and our own script averages over energy, so counts and shares are approximate.", "A shell's centre is the mean energy of the middle 80% of its filled states, over all its element's atoms, and its marks are the means around their 10% and 90% points. Its count includes its share of the bonds, so a formally empty shell has one too.", "Energies are from the valence-band top, and states are counted down to −17 eV. A shell may have gaps between its marks, so its centre is a mean and needn't be a level. Weight in a distant band can pull a mark far out, and the centre too.", "The shares of the highest filled and the lowest empty state are means over any states that are degenerate with them. Those within 0.3 eV can differ, since a flatter band nearby can outweigh that state.", "These states are calculated without spin–orbit coupling, which would split Sb 5p and Sn 5p.", "The remaining notes are on the crystal's structure and ground state.", "With spin–orbit coupling a gap in r²SCAN+rVV10 is usually too narrow, so it needn't be nearer the real one than the gap without."], "caution": "Some of these results are doubtful; see the notes after them.", "structure": {"origin_choice": 2, "cell": {"a": 16.224}, "sites": [["K", "16c", 0, 0, 0], ["K", "48f", 0.3986, 0.125, 0.125], ["Sn", "8a", 0.125, 0.125, 0.125], ["Sb", "32e", 0.2283, 0.2283, 0.2283]], "relaxed_in": "r²SCAN+rVV10", "starting_structure": "a measured one from the Crystallography Open Database"}, "values": {"filled_shells": {"K 3p": {"electrons_per_atom": 6.0, "centre_eV": -14.52, "lower_mark_eV": -14.6, "upper_mark_eV": -14.3}, "Sn 5s": {"electrons_per_atom": 1.4, "centre_eV": -7.11, "lower_mark_eV": -9.2, "upper_mark_eV": -5.3}, "Sn 5p": {"electrons_per_atom": 2.5, "centre_eV": null, "lower_mark_eV": null, "upper_mark_eV": -1.6}, "Sb 5s": {"electrons_per_atom": 1.7, "centre_eV": -7.69, "lower_mark_eV": -8.8, "upper_mark_eV": -5.4}, "Sb 5p": {"electrons_per_atom": 4.4, "centre_eV": -0.66, "lower_mark_eV": -2.3, "upper_mark_eV": 0.0}}, "shares_within_0.3_eV_of_the_valence_band_top_percent": {"Sb 5p": 93, "the rest": 7}, "shares_within_0.3_eV_of_the_conduction_band_bottom_percent": {"Sb 5p": 28, "Sn 5s": 11, "Sb 5s": 7, "Sn 5p": 1, "the rest": 53}, "shares_of_the_highest_filled_state_percent": {"Sb 5p": 95, "the rest": 4}, "shares_of_the_lowest_empty_state_percent": {"Sb 5p": 16, "Sb 5s": 11, "Sn 5s": 10, "the rest": 63}}, "ground_state": {"method": "r²SCAN+rVV10", "program": "our DFT code", "energy_above_hull_meV_per_atom": 0, "magnetic_order": "none"}, "notes_on_the_results": {"notes": ["Part of Sn 5p lies far down, among the s bands, which pull its lower mark down to −7.8 eV, and can pull its centre too, which comes out at −2.96 eV, so neither is given as a value.", "The highest energy at which K 3p holds most of the states is −14.28 eV, and the next band begins 5.05 eV above that.", "The rest of the states lies in shells that aren't named, such as most elements' outer s, or in no orbital, as between the atoms. At the conduction-band bottom it is so large that the named shells are a poor description. Most metals' empty p shells aren't projected on, so their neighbours' counts and shares take in part of that weight.", "The remaining notes are on the crystal's structure and ground state.", "The ground state's band edges weren't searched for again with spin–orbit coupling, so its gap with that may be too wide.", "In r²SCAN+rVV10, a gap as narrow as this crystal's is often half the real one, or less."]}, "run_times": {"this_property": ["Our DFT code, r²SCAN+rVV10 single point with density of states (26 atoms, 3×3×3 k-mesh, 6×6×6 k-mesh for the density of states): 54 s on 16 vCPUs (AMD EPYC)."]}}